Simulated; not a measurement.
{"formula": "ScNbNi2Sn2", "space_group": "R3m", "property": "electronic permittivity and Born charges", "method": {"name": "HSE06 perturbation theory, with the ions held, on the structure from r²SCAN", "program": "dft", "known_error": "In our tests of HSE06 on 19 crystals without moments, the electronic permittivity was typically 2% from the measured one, and at worst 35% too low."}, "notes": ["The indices and the reflectance, at normal incidence, hold well below the gap and above the vibrations, and the polarisability is by Clausius and Mossotti's relation. A single permittivity is a mean over directions, and the single index and the reflectance follow from the mean electronic permittivity. The principal indices are listed lowest first, and the birefringence is their spread.", "Tensors have x along a and y in the plane of a and b, and a Born tensor is that of the atom at its site's listed position, with a row for each direction of the field. An element's sites are numbered in the structure's order.", "The structure's stability wasn't tested in HSE06.", "The values leave out spin–orbit coupling.", "The remaining notes are on the crystal's structure and ground state.", "In an intermetallic compound, boride, carbide or silicide of a transition metal, the gap in r²SCAN can be too wide as well as too narrow."], "caution": "Some of these results are doubtful; see the notes after them.", "values": {"electronic_permittivity": 19.8, "refractive_index": 4.45, "principal_refractive_indices": [4.348, 4.5, 4.5], "birefringence": 0.151, "reflectance_below_the_gap": 0.401, "electronic_polarisability_Å3_per_formula_unit": 22.5, "electronic_permittivity_tensor": [[20.2, 0, 0], [0, 20.2, 0], [0, 0, 18.9]], "born_charges_e": [{"site": "Sc", "mean": 2.79, "tensor": [[2.42, 0, 0], [0, 2.42, 0], [0, 0, 3.54]]}, {"site": "Nb", "mean": 2.38, "tensor": [[2.96, 0, 0], [0, 2.96, 0], [0, 0, 1.22]]}, {"site": "Ni1", "mean": -3.43, "tensor": [[-3.48, 0, 0], [0, -3.48, 0], [0, 0, -3.32]]}, {"site": "Ni2", "mean": -3.61, "tensor": [[-3.75, 0, 0], [0, -3.75, 0], [0, 0, -3.32]]}, {"site": "Sn1", "mean": 1.12, "tensor": [[0.92, 0, 0], [0, 0.92, 0], [0, 0, 1.53]]}, {"site": "Sn2", "mean": 0.74, "tensor": [[0.93, 0, 0], [0, 0.93, 0], [0, 0, 0.36]]}]}, "structure": {"cell": {"a": 4.255, "c": 20.932}, "sites": [["Sc", "3a", 0, 0, 0], ["Nb", "3a", 0, 0, 0.4976], ["Ni", "3a", 0, 0, 0.3787], ["Ni", "3a", 0, 0, 0.8703], ["Sn", "3a", 0, 0, 0.2492], ["Sn", "3a", 0, 0, 0.7491]], "relaxed_in": "r²SCAN", "starting_structure": "a calculated one from the Materials Project"}, "ground_state": {"method": "r²SCAN", "program": "dft", "energy_above_hull_meV_per_atom": 0, "magnetic_order": "none"}, "notes_on_the_results": {"notes": ["Those differ slightly, which adds to the error of any difference between the runs, and can by itself fail a check.", "The field's k-mesh was a little too coarse. So HSE06's response is corrected by two thirds of the change that r²SCAN shows from that mesh to a converged one, since HSE06's electronic permittivity changed by about that share in our tests. Uncorrected, the mean electronic permittivity is 19.34.", "Where the gap without exact exchange is narrow or closed, as it is here, HSE06's electronic permittivity can be far off."]}, "run_times": {"this_property": ["HSE06 single point (6 atoms, 108 k-points): 17 s on 16 vCPUs (AMD EPYC).", "HSE06 DFPT permittivity and Born charges with their ground state (6 atoms, 108 k-points): 6.7 min on 16 vCPUs (AMD EPYC).", "r²SCAN DFPT permittivity and Born charges with their ground state (6 atoms, 108 k-points): 99 s on 4 vCPUs (AMD EPYC).", "r²SCAN DFPT permittivity and Born charges with their ground state (6 atoms, 242 k-points, further k-points of its own for the field's response): 20 s on 16 vCPUs (AMD EPYC).", "Together these used 2.1 vCPU-hours."]}}